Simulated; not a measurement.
{"formula": "Sr5(AsO4)3F", "space_group": "P6_3/m", "property": "lattice thermal conductivity", "of": {"temperature_K": 600}, "method": {"name": "the phonons' Boltzmann equation with three-phonon, four-phonon and isotope scattering, and wave-like tunnelling between branches, on forces from r²SCAN", "program": "The DFT code, phono3py 4.13 and FourPhonon 1.3, with our own scripts for the force constants", "known_error": "In our tests near 300 K, some in PBEsol, crystals that were too anharmonic for this method or had imaginary modes came out at 0.3 to 4 times the measured value."}, "notes": ["An element's sites are numbered in the order in which the structure lists them.", "Wavevectors q are in the reciprocal axes of the conventional cell.", "The remaining notes are on the crystal's structure and ground state.", "The gap in r²SCAN is typically 20 to 30% too narrow, by our tests."], "caution": "Some of these results are doubtful; see the notes after them.", "structure": {"cell": {"a": 10, "c": 7.423}, "sites": [["Sr", "4f", "1/3", "2/3", 0.0008], ["Sr", "6h", 0.0104, 0.25, 0.25], ["As", "6h", 0.3997, 0.3684, 0.25], ["O", "6h", 0.1624, 0.6776, 0.25], ["O", "6h", 0.5299, 0.1251, 0.25], ["O", "12i", 0.0914, 0.3433, 0.5675], ["F", "2a", 0, 0, 0.25]], "relaxed_in": "r²SCAN", "starting_structure": "a measured one from the Crystallography Open Database"}, "values": {"conductivity_W_per_m_K": null}, "ground_state": {"method": "r²SCAN", "program": "dft", "energy_above_hull_meV_per_atom": 0, "magnetic_order": "none"}, "notes_on_the_results": {"notes": ["The conductivity isn't settled, since at 600 K the calculated widths of its phonons are on average 20.5% of their frequencies, counting none as over 100%, and we trust this perturbation theory only up to 8%. Without four-phonon scattering, whose calculated rates are unsure once they are so high, the mean width would be 9.8%. The fitted force constants give no imaginary phonon.", "The solution itself came to 0.78 W/(m K), as a mean over directions. That and the figures below may be far off, and count as no values. In our tests, crystals that were too anharmonic mostly came out at 0.4 to 0.9 times their measured conductivities, but CuI at 4 times. The force constants were fitted to the forces in 34 randomly displaced supercells, with Born charges found by perturbation theory with r²SCAN.", "By direction, the solution came to 0.79 W/(m K) in the plane of a and b, and 0.77 along c.", "The heat capacity is 2.50 MJ/(m³ K). In displacements as large as classical thermal motion's, the cubic forces are 24% of the harmonic ones. The strongest bonds set that figure, which says little of a loosely held atom. Over all the modes, most of which carry little heat, the phonons' widths are on average 20.5% of their frequencies, and would be 9.8% without four-phonon scattering. Four-phonon collisions make 28% of the scattering of those that carry the heat.", "Half of the heat is carried by phonons below 39 cm⁻¹, and nine tenths below 173, in a spectrum that reaches 876 and whose widest gap runs from 458 to 806. Half is carried by free paths of over 7.8 nm, in modes that hold 0.14% of the heat capacity. Half is carried by phonons that are faster than 2.8 km/s, and half by those that live longer than 3.0 ps. These medians follow whichever modes still carry the heat, so more scattering can raise them.", "By frequency, in steps of 50 cm⁻¹ from zero, the shares of the heat are 58, 23, 7, 3, 1, 1, 0 and 2%, with 4% above 400. By branch, counted from the lowest at each wavevector, the first 6 carry 5, 32, 2, 1, 34 and 1%, and the other 120 together 26%.", "These are the 8 modes with the largest shares of the heat on this mesh of 125 wavevectors, each with its number of equivalent wavevectors, its frequency, speed and lifetime, and their joint share: branch 5 at q = (1/5, 0, 0), ×6, 39 cm⁻¹, 4.9 km/s, 3.7 ps, 20.3%; branch 2 at q = (1/5, 0, 0), ×6, 22 cm⁻¹, 2.8 km/s, 10 ps, 17.5%; branch 5 at q = (0, 0, 1/5), ×2, 51 cm⁻¹, 5.3 km/s, 3.9 ps, 11.4%; branch 2 at q = (1/5, 0, 1/5), ×12, 34 cm⁻¹, 2.8 km/s, 1.7 ps, 5.9%; branch 2 at q = (1/5, 1/5, 0), ×6, 38 cm⁻¹, 2.7 km/s, 3.2 ps, 4.2%; branch 1 at q = (1/5, 0, 1/5), ×12, 32 cm⁻¹, 2.6 km/s, 0.72 ps, 2.2%; branch 5 at q = (1/5, 0, 1/5), ×12, 62 cm⁻¹, 4.0 km/s, 0.26 ps, 1.9%; branch 2 at q = (2/5, 0, 0), ×6, 42 cm⁻¹, 2.2 km/s, 2.1 ps, 1.8%. The modes nearest Γ also stand for the longer waves that the mesh misses, so their shares, and those of the lowest frequencies, depend on the mesh. The four-phonon rates are sampled at random, so the lifetime and share of a mode that is scattered mostly that way can be far off.", "It would be 19% higher without four-phonon scattering, the same with one isotope of each element, and the same by relaxation times. Tunnelling between modes gives 71% of it, or 0.56 W/(m K), which is left out of the shares of the heat above. Our own correction for the longest sound waves, which phono3py's mesh samples poorly, gives 7% of the conductivity. In grains of 100 nm, whose walls scatter every phonon, it is 0.75 W/(m K), or 96% as much. Of the heat in those grains, tunnelling aside, half is carried below 40 cm⁻¹ and nine tenths below 201, and the lowest three branches carry 38%. Tunnelling isn't calculated again for the mean values without four-phonon scattering, with one isotope of each element and in grains, but is held at 0.56 W/(m K).", "By the fitted force constants, the lowest optical mode at Γ is 30 cm⁻¹, with 46% of its kinetic energy on O (32% on O3), 43% on Sr (35% on Sr1) and 10% on As; and the lowest mode of the waves that double the cell, at M, is 35 cm⁻¹, with 43% of its kinetic energy on O (34% on O3), 31% on Sr (16% on Sr1 and 15% on Sr2) and 18% on F. Under 40 cm⁻¹ the fit can be off by tens of cm⁻¹, and can hide a weak instability.", "At 600 K its phonons are strongly damped. Heat then also shifts their frequencies, which is left out, and can change the value by a third or more.", "A separate calculation of its harmonic spectrum, by frozen waves, found no imaginary mode at its own wavevectors."]}, "run_times": {"this_property": ["Drawing of randomly displaced supercells: 3 s on 4 vCPUs (AMD EPYC).", "r²SCAN single point, 38 runs: from 13 s (168 atoms, 1 k-point) to 45 s (210 atoms, 2 k-points) on 16 vCPUs, summing to 17 min.", "r²SCAN DFPT permittivity and Born charges with their ground state (42 atoms, 3×3×3 k-mesh, further k-points of its own for the field's response): 48 s on 16 vCPUs (AMD EPYC).", "phono3py and FourPhonon, phonon Boltzmann transport with three-phonon scattering and randomly sampled four-phonon processes, after a fit of force constants to given forces (42 atoms, 125 three-phonon q-points): 6.0 min on 16 vCPUs (AMD EPYC).", "Together these used 6.3 vCPU-hours."]}}